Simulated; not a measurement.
{"series": "Splitting the dimer of ZnMeZ, in the gas", "what_changes": "the ligand Z", "about": "These values are gathered from the members' own records, and the series may have further members that aren't given here. A pair of members is compared in the methods that have both. The methods disagree on it if two put it in opposite orders, each by more than any stated margin, and it's otherwise too close to tell if one is within that margin. Signs are counted likewise. A percentage is null where the mean size is within the margin. Agreement between methods doesn't show that they're right.", "quantities": [{"quantity": "the reaction's enthalpy at 298 K, in kJ/mol", "methods_and_checks": ["Single points, in Gaussian bases, on PBE0-D3(BJ) structures, with shared vibrational and spin–orbit terms. CCSD(T) is in a triple-zeta basis, with MP2's correction to quadruple zeta. A member may never have been made. The check that follows covers only the members that are marked as within it. On 20 measured enthalpies of splitting dimers (halides of Li, Na, K, Al, Ga, In, Sn and Fe, and Al2Me6), ωB97M-V is off by a mean of 5 kJ/mol (3.1%), and passes the marks that were set beforehand."], "members": [{"member": "ZnHMe (Z = H)", "note": "The dimer is bridged by 2 H.", "ωB97M-V": 32.2, "PBE0-D3(BJ)": 40.3, "r²SCAN-D4": 44.5, "ωB97M(2)": 39.8, "CCSD(T)": 43.2}, {"member": "ZnMe2 (Z = Me)", "note": "The lowest dimer found is a loose pair, with no bonded bridge.", "ωB97M-V": 8.0, "PBE0-D3(BJ)": 9.6, "r²SCAN-D4": 13.5, "ωB97M(2)": 9.9, "CCSD(T)": 10.9}, {"member": "ZnMeEt (Z = Et)", "note": "The lowest dimer found is a loose pair, with no bonded bridge.", "ωB97M-V": 19.2, "PBE0-D3(BJ)": 19.1, "r²SCAN-D4": 23.8, "ωB97M(2)": 20.8, "CCSD(T)": 25.4}, {"member": "ZnMe(vinyl) (Z = vinyl, vinyl)", "note": "The lowest dimer found is a loose pair, with no bonded bridge.", "ωB97M-V": 30.7, "PBE0-D3(BJ)": 32.3, "r²SCAN-D4": 34.3, "ωB97M(2)": 32.0, "CCSD(T)": 37.4}, {"member": "ZnMeF (Z = F)", "note": "The dimer is bridged by 2 F.", "ωB97M-V": 113.6, "PBE0-D3(BJ)": 106.4, "r²SCAN-D4": 113.9, "ωB97M(2)": 111.0, "CCSD(T)": 121.8}, {"member": "ZnMeCl (Z = Cl)", "note": "The dimer is bridged by 2 Cl.", "ωB97M-V": 64.6, "PBE0-D3(BJ)": 65.7, "r²SCAN-D4": 67.7, "ωB97M(2)": 62.8, "CCSD(T)": 67.0}, {"member": "ZnMeBr (Z = Br)", "note": "The dimer is bridged by 2 Br.", "ωB97M-V": 58.8, "PBE0-D3(BJ)": 62.5, "r²SCAN-D4": 62.4, "ωB97M(2)": 58.0, "CCSD(T)": 60.9}, {"member": "ZnMeI (Z = I)", "note": "The dimer is bridged by 2 I.", "ωB97M-V": 51.5, "PBE0-D3(BJ)": 58.6, "r²SCAN-D4": 55.5, "ωB97M(2)": 50.8, "CCSD(T)": 51.4}, {"member": "ZnMe(NMe2) (Z = NMe2, dimethylamido)", "note": "The dimer is bridged by 2 NMe2.", "ωB97M-V": 123.9, "PBE0-D3(BJ)": 122.2, "r²SCAN-D4": 122.6, "ωB97M(2)": 129.2, "CCSD(T)": 143.5}, {"member": "ZnMe(NEtMe) (Z = NEtMe, ethylmethylamido)", "note": "The dimer is bridged by 2 NEtMe.", "ωB97M-V": 129.4, "PBE0-D3(BJ)": 126.7, "r²SCAN-D4": 126.0, "ωB97M(2)": 134.4, "CCSD(T)": 151.8}, {"member": "ZnMe(NEt2) (Z = NEt2, diethylamido)", "note": "The dimer is bridged by 2 NEt2.", "ωB97M-V": 117.9, "PBE0-D3(BJ)": 114.1, "r²SCAN-D4": 110.2, "ωB97M(2)": 121.8, "CCSD(T)": 142.2}, {"member": "ZnMe(OH) (Z = OH, hydroxo)", "note": "The dimer is bridged by 2 OH.", "ωB97M-V": 140.3, "PBE0-D3(BJ)": 133.6, "r²SCAN-D4": 137.1, "ωB97M(2)": 140.2, "CCSD(T)": 152.6}, {"member": "ZnMe(OMe) (Z = OMe, methoxo)", "note": "The dimer is bridged by 2 OMe.", "ωB97M-V": 154.6, "PBE0-D3(BJ)": 148.1, "r²SCAN-D4": 151.5, "ωB97M(2)": 156.8, "CCSD(T)": 170.2}, {"member": "ZnMe(OEt) (Z = OEt, ethoxo)", "note": "The dimer is bridged by 2 OEt.", "ωB97M-V": 154.1, "PBE0-D3(BJ)": 147.9, "r²SCAN-D4": 149.3, "ωB97M(2)": 156.4, "CCSD(T)": 170.4}, {"member": "ZnMe(OiPr) (Z = OiPr, isopropoxo)", "note": "The dimer is bridged by 2 OiPr.", "ωB97M-V": 156.1, "PBE0-D3(BJ)": 149.0, "r²SCAN-D4": 151.5, "ωB97M(2)": 156.9, "CCSD(T)": 171.4}, {"member": "ZnMe(OtBu) (Z = OtBu, tert-butoxo)", "note": "The dimer is bridged by 2 OtBu.", "ωB97M-V": 161.9, "PBE0-D3(BJ)": 154.4, "r²SCAN-D4": 156.8, "ωB97M(2)": 160.9, "CCSD(T)": 176.0}, {"member": "ZnMe(SH) (Z = SH, sulfanyl)", "note": "The dimer is bridged by 2 SH.", "ωB97M-V": 73.7, "PBE0-D3(BJ)": 80.4, "r²SCAN-D4": 79.6, "ωB97M(2)": 75.2, "CCSD(T)": 76.7}, {"member": "ZnMe(SMe) (Z = SMe, methanethiolato)", "note": "The dimer is bridged by 2 SMe.", "ωB97M-V": 99.9, "PBE0-D3(BJ)": 107.4, "r²SCAN-D4": 106.4, "ωB97M(2)": 103.7, "CCSD(T)": 105.5}, {"member": "ZnMe(OAc) (Z = OAc, acetato)", "note": "The dimer is bridged by 2 OAc.", "ωB97M-V": 86.7, "PBE0-D3(BJ)": 86.9, "r²SCAN-D4": 92.1, "ωB97M(2)": 85.7, "CCSD(T)": 90.7}], "agreement": {"margin": 4.0, "all methods": {"on_each_member's_sign": {"agree": 19, "disagree": 0}, "on_each_pair's_order": {"agree": 158, "disagree": 0, "too_close_to_tell": 13}}, "PBE0-D3(BJ) against ωB97M-V": {"on_each_member's_sign": {"agree": 19, "disagree": 0}, "on_each_pair's_order": {"agree": 164, "disagree": 0, "too_close_to_tell": 7}, "mean_difference": -0.626, "mean_absolute_difference_as_percent_of_the_mean_size": 4.9, "mean_absolute_difference_in_changes_between_members_as_percent_of_their_mean_size": 10.7}, "r²SCAN-D4 against ωB97M-V": {"on_each_member's_sign": {"agree": 19, "disagree": 0}, "on_each_pair's_order": {"agree": 164, "disagree": 0, "too_close_to_tell": 7}, "mean_difference": 1.14, "mean_absolute_difference_as_percent_of_the_mean_size": 5.0, "mean_absolute_difference_in_changes_between_members_as_percent_of_their_mean_size": 10.2}, "ωB97M(2) against ωB97M-V": {"on_each_member's_sign": {"agree": 19, "disagree": 0}, "on_each_pair's_order": {"agree": 166, "disagree": 0, "too_close_to_tell": 5}, "mean_difference": 1.54, "mean_absolute_difference_as_percent_of_the_mean_size": 2.5, "mean_absolute_difference_in_changes_between_members_as_percent_of_their_mean_size": 5.2}, "CCSD(T) against ωB97M-V": {"on_each_member's_sign": {"agree": 19, "disagree": 0}, "on_each_pair's_order": {"agree": 165, "disagree": 0, "too_close_to_tell": 6}, "mean_difference": 10.1, "mean_absolute_difference_as_percent_of_the_mean_size": 10.8, "mean_absolute_difference_in_changes_between_members_as_percent_of_their_mean_size": 14.4}}}]}